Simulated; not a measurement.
{"material": "amorphous SiO₂/largely crystalline HfO₂ with an oxide layer of 75% Dy and 25% Ge", "family": "dipole layers between amorphous silica and largely crystalline hafnia", "design": {"dopant": "Ge", "codopant": "Dy", "share": 75}, "added_cations_1e14_per_cm2": {"Dy": 5.44, "Ge": 1.81}, "method": "Learned potentials made this structure. NEP89 quenched the two films, and PET-MAD relaxed them, and then, with every mass set to 25 u, melted the middle of the stack at 5000 K, held it at 3200 K for 4.5 ps, cooled it to 1400 K in 9 ps and then to 100 K, and relaxed it. r²SCAN in our DFT code at 500 eV (PAW, Γ point, dipole correction) then relaxed it for up to 12 steps, towards 0.12 eV/Å. Atoms tagged 0 stayed where the potentials put them, and those tagged 2 moved as one body. The undoped stacks' and crystalline oxides' values were calculated beforehand in our DFT code, with the same PAW files. A threshold shift is the vacuum step of a blank, which is the same stack with a layer of HfO₂, less this stack's. The learned potential is poor for open 4f shells, so it melted Y in place of Dy, and only the DFT relaxation tells the two apart. There Dy is trivalent, with its 4f electrons held in the core, so their levels are left out of the gap.", "check_against_measurements": "This method missed its check: for six elements, differences between mean shifts were 0.32 V off, where 0.25 was allowed and predicting no change gives 0.44. That supports a large change's direction, and not its size. The other quantities are unchecked. Measured with Dy alone, in other stacks: about −0.25 V from a 1 nm cap, of which an unknown share reached the interface (Van Elshocht et al., Journal of Vacuum Science and Technology B 27, 209, 2009). No measured shift was compared for Ge.", "limits": "There is no silicon channel, gate metal or fixed charge, and the layer was put at the interface by hand. The potentials have no explicit long-range electrostatics. PET-MAD's energies favour large dipoles more than r²SCAN's do, so it probably exaggerates differences between layers. The slab's free faces can set its gap. The melt's height is fixed by an assumed volume for each oxide, which the added thickness mostly repeats.", "note": "This is one small glass. Its step scatters from glass to glass by 0.6 to 1.2 V, depending on the layer, so only the mean of many is a prediction. A state's shares are as our DFT code divides it among the atoms, and another division would give other shares.", "caution": "Some of these results are doubtful; see the notes after them.", "zero_of_the_shifts": "The blank only adds HfO₂ to HfO₂, which should shift nothing, yet its vacuum step lies 0.26 ± 0.05 V from that of the stack with no layer, for an unknown cause. So the zero of these shifts is unsure by about that much, and those from the blank were mostly more negative than the measured ones.", "threshold_shift_of_all_cells_V": {"mean": -0.312, "standard_error": 0.073, "cells": 125, "mean_from_the_stack_with_no_layer": -0.043}, "r2SCAN": {"vacuum_step_hafnia_less_silica_eV": 0.051, "slab_gap_eV": 3.689, "highest_filled_state_shares": {"O": 0.94, "Si": 0.0, "Hf": 0.05, "Dy": 0.0, "Ge": 0.0}, "lowest_empty_state_shares": {"O": 0.61, "Si": 0.07, "Hf": 0.09, "Dy": 0.12, "Ge": 0.12}, "threshold_shift_V": -0.825, "largest_force_left_eV_per_angstrom": 0.334, "dopants": {"Dy": {"effective_coordination_number": 4.92, "oxygen_bond_angstrom": 2.252, "share_of_its_oxygens_on_Si": 0.52, "share_of_its_oxygens_on_Hf": 0.52}, "Ge": {"effective_coordination_number": 3.94, "oxygen_bond_angstrom": 1.765, "share_of_its_oxygens_on_Si": 0.12, "share_of_its_oxygens_on_Hf": 0.62}}, "Si_O_Si_bridges": 41, "oxygens_on_one_Si": 14, "O_O_bonds": 0}, "structure_from_the_learned_potentials": {"cell_angstrom": [10.5, 10.5, 29.0], "elements": "O O O O O O Si O O O O Si O Si O O O O O O Si Si O O O Si O O Si Si O O Si O O O Si Si O O O Si O Si O Si O O O O O Si Si Si O O Si Si O Si O Si O Si O O O Si O O O Si O O O Hf O O O Hf Hf Hf O O O Hf Hf O O O O O O O O O O O Hf O O Hf O Hf O Hf O O Hf Hf O O Hf O O Hf Hf Hf O O O O O Hf Hf Hf O O O O O O Hf O O O Hf Hf O O Hf Hf O O Dy O O Ge O O O O O O Dy O O O O Dy Ge O Dy Dy Dy", "tags": "100011010110110101000100011010111101001101001011100110001101101100100010121122221211212212122221111112212112212121122112222121111212211211122212111111111111111111111", "positions_angstrom": [[1.72, 8.008, 12.518], [0.661, 9.747, 8.093], [6.392, 0.08, 5.828], [7.056, 6.276, 7.718], [9.995, 2.903, 11.412], [6.422, 4.628, 9.511], [3.548, 4.322, 8.34], [3.85, 8.471, 11.001], [1.014, 5.761, 5.47], [6.382, 10.272, 13.983], [5.52, 1.807, 12.815], [2.032, 4.522, 5.769], [4.114, 8.608, 14.301], [6.495, 0.546, 12.532], [0.21, 8.219, 5.975], [8.498, 2.234, 9.463], [8.786, 9.761, 6.818], [3.419, 5.24, 9.664], [6.623, 9.384, 8.242], [3.448, 2.837, 8.987], [7.683, 5.137, 8.649], [5.484, 9.302, 14.94], [4.848, 4.446, 7.371], [6.923, 8.059, 5.893], [3.56, 4.6, 5.117], [10.416, 5.711, 9.35], [4.795, 4.111, 11.585], [0.083, 6.417, 7.882], [1.48, 10.483, 9.289], [8.781, 2.547, 7.842], [2.627, 2.322, 14.0], [2.884, 5.732, 12.186], [2.575, 9.144, 11.684], [1.439, 9.573, 10.583], [0.452, 0.403, 5.715], [0.622, 5.769, 13.378], [10.4, 6.648, 6.271], [6.131, 1.59, 6.396], [0.421, 4.149, 9.31], [2.305, 0.268, 15.376], [1.228, 3.154, 5.32], [1.402, 6.504, 12.136], [7.602, 1.926, 6.955], [0.953, 1.858, 6.281], [0.688, 6.319, 10.675], [5.069, 4.354, 5.764], [8.813, 5.761, 9.671], [6.376, 7.898, 14.957], [7.478, 3.782, 11.579], [2.431, 1.623, 6.891], [10.278, 2.245, 7.335], [0.76, 2.947, 10.334], [8.387, 2.498, 11.096], [3.51, 1.493, 8.083], [5.62, 2.829, 5.444], [5.017, 1.381, 7.549], [2.059, 0.736, 13.812], [6.257, 4.794, 11.132], [8.871, 6.285, 5.785], [3.301, 4.546, 11.141], [0.954, 1.502, 9.673], [7.275, 6.494, 6.126], [6.139, 6.363, 11.529], [0.12, 6.446, 14.866], [2.263, 4.556, 7.381], [8.531, 4.134, 7.71], [6.22, 9.99, 11.376], [10.399, 9.663, 6.648], [6.222, 5.468, 5.371], [3.064, 0.186, 8.892], [2.862, 10.397, 12.672], [7.186, 9.444, 6.707], [5.869, 1.616, 18.182], [4.091, 10.168, 23.87], [6.51, 7.13, 17.933], [6.008, 7.864, 19.734], [9.327, 2.522, 21.869], [7.587, 7.728, 23.825], [7.593, 10.171, 23.873], [5.838, 3.769, 23.453], [5.587, 2.899, 19.755], [7.59, 1.111, 22.348], [9.336, 6.802, 18.089], [9.027, 1.562, 18.113], [4.089, 2.475, 23.82], [9.549, 7.932, 19.81], [4.093, 6.355, 22.347], [9.34, 10.491, 22.059], [0.612, 9.04, 19.676], [4.088, 4.918, 23.878], [7.688, 1.366, 20.288], [2.333, 2.515, 21.868], [0.593, 4.915, 23.883], [9.335, 7.769, 21.867], [5.842, 10.492, 22.056], [0.628, 6.453, 20.128], [9.014, 3.855, 14.171], [9.236, 4.196, 18.175], [2.298, 2.566, 19.764], [7.587, 6.518, 20.217], [0.521, 2.655, 15.751], [5.843, 9.02, 23.445], [5.836, 2.519, 21.865], [2.393, 2.359, 16.128], [7.588, 4.92, 23.882], [9.379, 2.682, 19.735], [7.693, 5.116, 16.331], [0.583, 2.473, 23.823], [9.337, 3.77, 23.457], [7.497, 5.353, 18.432], [5.842, 5.24, 22.063], [4.048, 1.209, 20.151], [7.59, 6.358, 22.353], [3.856, 3.797, 19.947], [0.552, 1.014, 13.338], [2.344, 9.017, 23.446], [0.594, 6.352, 22.35], [4.27, 0.248, 18.2], [8.967, 6.691, 14.533], [2.349, 7.764, 21.861], [7.583, 2.477, 23.826], [4.097, 7.726, 23.818], [9.342, 5.243, 22.071], [2.244, 7.858, 19.618], [4.09, 1.106, 22.345], [0.587, 5.399, 18.094], [0.826, 7.812, 15.227], [5.646, 9.698, 19.143], [0.533, 1.497, 20.276], [0.599, 7.723, 23.817], [0.79, 3.843, 19.391], [2.342, 5.237, 22.06], [9.341, 9.022, 23.451], [4.155, 7.08, 20.102], [7.96, 9.086, 19.634], [0.591, 10.164, 23.876], [7.47, 0.243, 18.55], [5.689, 2.974, 14.382], [2.684, 1.57, 17.942], [2.338, 10.489, 22.057], [0.589, 1.105, 22.35], [2.339, 3.769, 23.453], [7.07, 2.327, 15.406], [5.843, 7.768, 21.861], [8.928, 2.893, 16.389], [5.488, 4.572, 18.024], [7.368, 3.861, 19.786], [8.008, 5.17, 14.633], [7.942, 1.264, 12.028], [3.033, 9.176, 18.256], [2.03, 3.477, 11.271], [0.223, 5.342, 16.018], [1.951, 6.879, 17.873], [6.37, 4.913, 13.96], [0.477, 3.124, 13.562], [7.939, 9.854, 16.862], [4.91, 9.925, 16.329], [4.021, 6.183, 15.787], [4.275, 3.359, 15.776], [5.8, 8.488, 10.074], [4.125, 4.822, 16.918], [2.481, 4.233, 17.316], [4.934, 6.695, 13.731], [2.711, 8.37, 16.185], [8.006, 7.865, 16.465]]}, "structure_after_r2SCAN": {"cell_angstrom": [10.5, 10.5, 29.0], "elements": "O O O O O O Si O O O O Si O Si O O O O O O Si Si O O O Si O O Si Si O O Si O O O Si Si O O O Si O Si O Si O O O O O Si Si Si O O Si Si O Si O Si O Si O O O Si O O O Si O O O Hf O O O Hf Hf Hf O O O Hf Hf O O O O O O O O O O O Hf O O Hf O Hf O Hf O O Hf Hf O O Hf O O Hf Hf Hf O O O O O Hf Hf Hf O O O O O O Hf O O O Hf Hf O O Hf Hf O O Dy O O Ge O O O O O O Dy O O O O Dy Ge O Dy Dy Dy", "tags": "100011010110110101000100011010111101001101001011100110001101101100100010121122221211212212122221111112212112212121122112222121111212211211122212111111111111111111111", "positions_angstrom": [[1.908, 7.997, 12.44], [0.661, 9.747, 8.093], [6.392, 0.08, 5.828], [7.056, 6.276, 7.718], [10.069, 2.905, 11.403], [6.443, 4.572, 9.496], [3.548, 4.322, 8.34], [3.911, 8.375, 10.691], [1.014, 5.761, 5.47], [6.437, 10.098, 13.745], [5.606, 1.536, 12.334], [2.032, 4.522, 5.769], [4.26, 8.374, 14.219], [6.672, 0.326, 12.3], [0.21, 8.219, 5.975], [8.568, 2.193, 9.438], [8.786, 9.761, 6.818], [3.504, 5.235, 9.662], [6.623, 9.384, 8.242], [3.448, 2.837, 8.987], [7.683, 5.137, 8.649], [5.654, 9.136, 14.773], [4.848, 4.446, 7.371], [6.923, 8.059, 5.893], [3.56, 4.6, 5.117], [10.439, 5.695, 9.334], [4.847, 4.031, 11.603], [0.083, 6.417, 7.882], [1.488, 10.478, 9.284], [8.781, 2.547, 7.842], [3.158, 2.148, 13.86], [2.942, 5.693, 12.153], [2.727, 9.069, 11.494], [1.471, 9.524, 10.544], [0.452, 0.403, 5.715], [0.58, 5.818, 13.127], [10.4, 6.648, 6.271], [6.131, 1.59, 6.396], [0.461, 4.142, 9.31], [2.423, 0.049, 15.043], [1.228, 3.154, 5.32], [1.5, 6.529, 12.004], [7.602, 1.926, 6.955], [0.953, 1.858, 6.281], [0.8, 6.385, 10.542], [5.069, 4.354, 5.764], [8.832, 5.75, 9.663], [6.588, 7.778, 14.858], [7.543, 3.656, 11.523], [2.431, 1.623, 6.891], [10.278, 2.245, 7.335], [0.804, 2.931, 10.336], [8.509, 2.407, 11.081], [3.51, 1.493, 8.083], [5.62, 2.829, 5.444], [5.017, 1.381, 7.549], [2.37, 0.693, 13.515], [6.334, 4.682, 11.13], [8.871, 6.285, 5.785], [3.375, 4.513, 11.123], [0.98, 1.496, 9.648], [7.275, 6.494, 6.126], [6.23, 6.248, 11.505], [0.184, 6.272, 14.708], [2.263, 4.556, 7.381], [8.531, 4.134, 7.71], [6.567, 9.658, 11.223], [10.399, 9.663, 6.648], [6.222, 5.468, 5.371], [3.064, 0.186, 8.892], [3.173, 10.305, 12.426], [7.186, 9.444, 6.707], [6.234, 1.286, 17.899], [4.478, 9.789, 23.517], [6.889, 6.679, 17.53], [6.31, 7.379, 19.321], [9.714, 2.142, 21.515], [7.974, 7.349, 23.471], [7.98, 9.792, 23.519], [6.225, 3.39, 23.099], [6.002, 2.595, 19.456], [7.976, 0.732, 21.994], [9.684, 6.294, 17.694], [9.47, 1.116, 17.81], [4.475, 2.096, 23.466], [9.92, 7.461, 19.446], [4.48, 5.976, 21.993], [9.727, 10.112, 21.705], [0.95, 8.622, 19.348], [4.474, 4.54, 23.525], [8.079, 0.951, 19.938], [2.72, 2.136, 21.514], [0.98, 4.536, 23.529], [9.722, 7.39, 21.514], [6.229, 10.113, 21.702], [0.991, 6.049, 19.743], [9.268, 3.52, 13.93], [9.68, 3.699, 17.703], [2.666, 2.273, 19.454], [7.976, 6.206, 19.861], [0.816, 2.381, 15.577], [6.229, 8.641, 23.091], [6.223, 2.14, 21.511], [2.696, 2.026, 15.968], [7.975, 4.541, 23.529], [9.808, 2.3, 19.378], [7.853, 4.262, 16.119], [0.97, 2.094, 23.47], [9.724, 3.391, 23.104], [7.978, 4.932, 18.054], [6.228, 4.86, 21.709], [4.45, 0.879, 19.858], [7.977, 5.98, 21.999], [4.247, 3.444, 19.692], [0.951, 1.185, 12.985], [2.731, 8.638, 23.092], [0.981, 5.974, 21.997], [4.643, -0.094, 18.039], [8.998, 6.271, 14.592], [2.736, 7.385, 21.507], [7.969, 2.098, 23.472], [4.484, 7.347, 23.465], [9.728, 4.864, 21.717], [2.577, 7.462, 19.251], [4.477, 0.727, 21.992], [0.936, 4.971, 17.718], [0.65, 7.72, 15.179], [6.085, 9.276, 18.866], [0.945, 1.122, 19.926], [0.985, 7.344, 23.464], [1.117, 3.511, 19.16], [2.728, 4.858, 21.707], [9.728, 8.643, 23.097], [4.502, 6.639, 19.706], [8.522, 8.587, 18.598], [0.978, 9.785, 23.522], [7.841, -0.063, 18.175], [5.642, 2.679, 13.963], [2.998, 1.15, 17.7], [2.725, 10.11, 21.703], [0.976, 0.726, 21.996], [2.726, 3.39, 23.099], [7.168, 2.033, 14.733], [6.23, 7.389, 21.507], [9.05, 2.193, 15.97], [5.864, 4.228, 17.896], [7.854, 3.491, 19.458], [8.138, 4.685, 14.487], [8.12, 1.096, 11.911], [3.377, 8.838, 17.98], [2.1, 3.463, 11.247], [0.735, 5.012, 15.537], [2.183, 6.596, 17.466], [6.529, 4.622, 13.745], [0.825, 3.258, 13.552], [8.127, 9.932, 16.278], [5.074, 9.845, 16.101], [4.407, 5.687, 15.575], [4.624, 2.916, 15.746], [5.925, 8.234, 9.964], [4.521, 4.412, 16.767], [2.832, 3.875, 17.192], [5.204, 6.48, 13.725], [2.707, 8.355, 15.905], [8.336, 7.85, 16.302]]}, "notes_on_the_results": {"known_limit": "Where our DFT code holds a lanthanide's 4f shell in the core, it uses pslibrary's PAW files with an added f projector. That projector was set by agreement with VASP, so a repeat in VASP isn't wholly independent. "}, "run_times": ["melt and quench of 2 cells with the learned potential PET-MAD, 64 runs (165 atoms): 2,456 to 5,057 s each on 4 vCPUs (AMD EPYC, Intel Xeon).", "r²SCAN relaxation in our DFT code, 128 runs (165 atoms): 150 to 1,393 s each on 16 vCPUs (AMD EPYC, Intel Xeon).", "HSE06 single point in our DFT code, 3 runs (165 atoms): 461 to 1,679 s each on 16 vCPUs (AMD EPYC, Intel Xeon)."]}